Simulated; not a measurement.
{"formula": "Ca2InN", "space_group": "Cmcm", "property": "core-level binding energy in X-ray photoemission", "of": {"line": "N 1s"}, "method": {"name": "HSE06 without the valence electrons' spin–orbit coupling, with a core electron lifted to the Fermi level on one atom in a supercell of 48 atoms, and the valence electrons relaxed (ΔSCF)", "program": "dft", "known_error": "In our tests without moments, this calculation in HSE06 missed 25 measured lines of B to Ti by 0.45 eV on average, mostly on the low side."}, "notes": ["The energies are the calculation's own, with no measured line to set their scale. In the supercell, the DFT code's search for a lower state of the electrons was off. Satellites, vibrations and surfaces are left out."], "values": {"binding_energy_from_the_fermi_level_eV": 393.62, "counted_from": "the Fermi level"}, "structure": {"cell": {"a": 3.484, "b": 20.298, "c": 4.972}, "sites": [["Ca", "4c", 0, 0.1217, 0.25], ["Ca", "4c", 0, 0.281, 0.25], ["In", "4c", 0, 0.4617, 0.25], ["N", "4c", 0, 0.6995, 0.25]], "relaxed_in": "r²SCAN", "starting_structure": "a measured one from the Crystallography Open Database"}, "ground_state": {"method": "r²SCAN", "program": "dft", "energy_above_hull_meV_per_atom": 0, "magnetic_order": "none"}, "notes_on_the_results": {"notes": ["The same calculation in plain r²SCAN gives 394.25 eV. Part of that difference is the core's own, and alike in all of the element's crystals."]}, "run_times": {"this_property": ["HSE06 single point (8 atoms, 216 k-points): 32 s on 16 vCPUs (AMD EPYC).", "HSE06 ΔSCF core-level binding energy from a ground state and a spin-polarised core-hole run (48 atoms, 36 k-points): 66 min on 32 vCPUs (Intel Xeon).", "r²SCAN single point (8 atoms, 216 k-points): 13 s on 4 vCPUs (AMD EPYC).", "r²SCAN ΔSCF core-level binding energy from a ground state and a spin-polarised core-hole run (48 atoms, 36 k-points): 3.6 min on 16 vCPUs (AMD EPYC).", "Together these used 37 vCPU-hours."]}}